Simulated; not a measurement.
{"material": "amorphous SiO₂/largely crystalline HfO₂ with an oxide layer of Pm", "family": "dipole layers between amorphous silica and largely crystalline hafnia", "design": {"dopant": "Pm", "codopant": null, "share": 50}, "added_cations_1e14_per_cm2": {"Pm": 7.26}, "method": "Learned potentials made this structure. NEP89 quenched the two films, and PET-MAD relaxed them, and then, with every mass set to 25 u, melted the middle of the stack at 5000 K, held it at 3200 K for 4.5 ps, cooled it to 1400 K in 9 ps and then to 100 K, and relaxed it. r²SCAN in our DFT code at 500 eV (PAW, Γ point, dipole correction) then relaxed it for up to 12 steps, towards 0.12 eV/Å. Atoms tagged 0 stayed where the potentials put them, and those tagged 2 moved as one body. The undoped stacks' and crystalline oxides' values were calculated beforehand in our DFT code, with the same PAW files. A threshold shift is the vacuum step of a blank, which is the same stack with a layer of HfO₂, less this stack's. The learned potential is poor for open 4f shells, so it melted La in place of Pm, and only the DFT relaxation tells the two apart. There Pm is trivalent, with its 4f electrons held in the core, so their levels are left out of the gap.", "check_against_measurements": "This method missed its check: for six elements, differences between mean shifts were 0.32 V off, where 0.25 was allowed and predicting no change gives 0.44. That supports a large change's direction, and not its size. The other quantities are unchecked. No measured shift was compared for Pm.", "limits": "There is no silicon channel, gate metal or fixed charge, and the layer was put at the interface by hand. The potentials have no explicit long-range electrostatics. PET-MAD's energies favour large dipoles more than r²SCAN's do, so it probably exaggerates differences between layers. The slab's free faces can set its gap. The melt's height is fixed by an assumed volume for each oxide, which the added thickness mostly repeats.", "note": "This is one small glass. Its step scatters from glass to glass by 0.6 to 1.2 V, depending on the layer, so only the mean of many is a prediction. A state's shares are as our DFT code divides it among the atoms, and another division would give other shares.", "caution": "Some of these results are doubtful; see the notes after them.", "zero_of_the_shifts": "The blank only adds HfO₂ to HfO₂, which should shift nothing, yet its vacuum step lies 0.26 ± 0.05 V from that of the stack with no layer, for an unknown cause. So the zero of these shifts is unsure by about that much, and those from the blank were mostly more negative than the measured ones.", "threshold_shift_of_all_cells_V": {"mean": -0.532, "standard_error": 0.08, "cells": 127, "mean_from_the_stack_with_no_layer": -0.267}, "r2SCAN": {"vacuum_step_hafnia_less_silica_eV": -1.95, "slab_gap_eV": 3.963, "highest_filled_state_shares": {"O": 0.96, "Si": 0.02, "Hf": 0.0, "Pm": 0.02}, "lowest_empty_state_shares": {"O": 0.4, "Si": 0.0, "Hf": 0.6, "Pm": 0.0}, "threshold_shift_V": 0.125, "largest_force_left_eV_per_angstrom": 0.482, "dopants": {"Pm": {"effective_coordination_number": 5.35, "oxygen_bond_angstrom": 2.366, "share_of_its_oxygens_on_Si": 0.53, "share_of_its_oxygens_on_Hf": 0.5}}, "Si_O_Si_bridges": 40, "oxygens_on_one_Si": 16, "O_O_bonds": 0}, "structure_from_the_learned_potentials": {"cell_angstrom": [10.5, 10.5, 29.0], "elements": "O Si O O O O O O Si Si O O O Si O O O Si O O Si O O O Si Si O Si Si Si Si O O O O O O Si Si O Si O Si O O O O O Si Si O O O Si O O O Si O O Si O Si O O Si Si O O O O O Hf O O O Hf O O O O O O O O O Hf O Hf O O O O O O O Hf O O O O O Hf O Hf O O O Hf O Hf Hf Hf O O O Hf O Hf Hf O O O Hf Hf O Hf O Hf O O Hf O O O Hf O Hf Hf Hf O Hf O O Pm O O Pm O O Pm O O O O Pm Pm O Pm Pm O O O Pm", "tags": "11000011000111110101000110110001100010001001010111000100100101010110100021211122221122221212212211122111121222221212111121122122212211111212211111111111111111111111", "positions_angstrom": [[0.788, 2.572, 12.82], [0.783, 1.162, 9.177], [7.84, 9.416, 5.501], [8.157, 5.403, 7.29], [1.144, 0.239, 5.747], [3.814, 4.537, 5.488], [6.9, 4.499, 11.584], [6.643, 0.883, 9.624], [5.002, 1.686, 6.023], [2.759, 5.348, 6.45], [5.724, 2.92, 5.277], [2.884, 7.057, 13.512], [6.947, 8.792, 10.061], [4.695, 3.97, 13.501], [5.234, 3.056, 10.014], [4.299, 4.556, 11.99], [7.448, 3.324, 8.798], [9.706, 5.719, 10.958], [1.737, 1.59, 7.869], [9.904, 0.022, 17.802], [8.158, 5.497, 5.662], [0.932, 2.723, 5.549], [3.029, 6.828, 5.869], [9.354, 5.128, 9.508], [8.293, 8.405, 10.975], [9.995, 9.21, 8.553], [9.612, 8.706, 10.038], [10.058, 2.635, 11.753], [6.322, 9.556, 6.067], [4.019, 7.942, 6.485], [8.679, 4.283, 8.34], [5.278, 5.685, 9.831], [8.535, 6.815, 11.38], [1.177, 5.092, 6.349], [6.14, 9.698, 7.684], [0.122, 8.522, 5.504], [0.274, 0.676, 15.387], [4.744, 5.787, 8.347], [5.435, 4.437, 5.732], [9.903, 0.354, 8.602], [5.491, 4.45, 10.874], [5.652, 0.36, 5.406], [0.051, 3.935, 6.127], [3.234, 3.638, 14.072], [9.838, 3.474, 7.522], [1.871, 0.303, 10.074], [8.956, 8.503, 7.54], [8.067, 9.237, 12.33], [0.266, 9.951, 16.43], [6.189, 2.318, 8.931], [4.578, 7.365, 7.921], [5.369, 8.294, 5.653], [9.338, 4.465, 5.173], [3.562, 8.491, 13.03], [8.583, 6.984, 5.262], [2.973, 9.179, 6.394], [0.13, 2.262, 10.233], [1.333, 9.26, 6.351], [5.412, 1.902, 7.568], [4.487, 9.956, 9.735], [9.041, 8.372, 5.918], [2.959, 9.545, 14.156], [1.845, 1.586, 6.25], [2.982, 8.88, 11.553], [5.596, 4.886, 7.294], [3.264, 10.301, 10.804], [6.032, 9.871, 9.262], [3.397, 1.702, 5.84], [0.672, 6.232, 11.27], [3.217, 5.222, 8.033], [0.969, 8.95, 7.908], [6.674, 5.241, 5.033], [6.438, 7.749, 23.541], [1.681, 3.918, 18.563], [10.395, 6.01, 23.914], [9.635, 4.798, 17.839], [8.02, 9.461, 18.31], [9.82, 2.505, 20.04], [2.337, 9.507, 23.961], [5.142, 9.498, 23.91], [2.655, 4.251, 22.137], [10.436, 4.262, 21.951], [4.313, 0.628, 18.281], [5.215, 2.484, 16.638], [2.337, 6.001, 23.955], [7.911, 0.752, 22.15], [6.437, 0.75, 23.537], [7.583, 9.503, 23.967], [10.454, 4.46, 19.677], [10.442, 0.754, 21.954], [8.044, 2.69, 15.771], [10.387, 2.514, 23.905], [2.661, 0.752, 22.146], [9.215, 7.729, 18.215], [5.192, 7.744, 21.952], [7.914, 7.756, 22.156], [2.812, 9.788, 18.813], [6.547, 0.332, 14.496], [6.448, 9.159, 19.516], [5.184, 4.248, 21.945], [2.331, 2.506, 23.956], [1.181, 9.274, 19.852], [5.667, 0.953, 19.804], [6.173, 6.013, 19.099], [3.266, 2.428, 17.968], [10.444, 7.768, 21.961], [8.644, 2.039, 12.242], [7.908, 4.258, 22.144], [3.775, 6.001, 22.428], [7.578, 2.503, 23.956], [9.026, 6.006, 22.44], [1.187, 4.255, 23.534], [2.753, 5.745, 18.411], [5.19, 0.745, 21.949], [9.172, 9.578, 20.259], [5.14, 5.994, 23.906], [5.136, 7.648, 19.812], [6.641, 2.722, 19.93], [10.365, 7.664, 19.877], [9.77, 6.458, 16.527], [5.136, 2.502, 23.903], [1.806, 9.663, 16.989], [3.607, 7.887, 18.444], [1.193, 7.756, 23.544], [1.188, 0.755, 23.539], [3.912, 5.945, 20.315], [3.777, 9.502, 22.433], [7.583, 5.999, 23.965], [9.021, 2.507, 22.431], [7.912, 6.404, 15.701], [10.393, 9.514, 23.925], [3.772, 2.502, 22.426], [4.125, 2.451, 20.23], [7.278, 9.488, 16.513], [4.06, 9.528, 20.39], [6.736, 1.28, 16.274], [3.938, 6.05, 16.656], [6.433, 4.251, 23.532], [0.061, 0.633, 19.784], [9.03, 9.507, 22.445], [2.662, 7.754, 22.149], [5.432, 4.244, 19.945], [1.214, 6.18, 19.778], [9.235, 5.986, 20.381], [1.582, 5.117, 13.055], [5.641, 5.013, 14.327], [5.715, 2.709, 13.36], [10.451, 3.015, 16.378], [2.23, 2.352, 16.32], [9.698, 4.324, 11.916], [5.918, 4.986, 16.631], [10.258, 8.501, 15.834], [4.244, 4.207, 18.312], [5.18, 8.526, 13.203], [3.828, 0.825, 11.92], [6.328, 0.745, 12.329], [2.707, 7.757, 15.802], [1.819, 1.161, 18.986], [2.401, 1.324, 14.103], [7.829, 4.031, 13.586], [7.163, 0.853, 18.299], [1.306, 6.52, 17.151], [10.444, 5.05, 15.077], [7.198, 8.481, 14.442]]}, "structure_after_r2SCAN": {"cell_angstrom": [10.5, 10.5, 29.0], "elements": "O Si O O O O O O Si Si O O O Si O O O Si O O Si O O O Si Si O Si Si Si Si O O O O O O Si Si O Si O Si O O O O O Si Si O O O Si O O O Si O O Si O Si O O Si Si O O O O O Hf O O O Hf O O O O O O O O O Hf O Hf O O O O O O O Hf O O O O O Hf O Hf O O O Hf O Hf Hf Hf O O O Hf O Hf Hf O O O Hf Hf O Hf O Hf O O Hf O O O Hf O Hf Hf Hf O Hf O O Pm O O Pm O O Pm O O O O Pm Pm O Pm Pm O O O Pm", "tags": "11000011000111110101000110110001100010001001010111000100100101010110100021211122221122221212212211122111121222221212111121122122212211111212211111111111111111111111", "positions_angstrom": [[0.664, 2.448, 12.791], [0.785, 1.152, 9.165], [7.84, 9.416, 5.501], [8.157, 5.403, 7.29], [1.144, 0.239, 5.747], [3.814, 4.537, 5.488], [6.831, 4.469, 11.531], [6.634, 0.868, 9.65], [5.002, 1.686, 6.023], [2.759, 5.348, 6.45], [5.724, 2.92, 5.277], [2.665, 6.904, 13.407], [6.944, 8.769, 10.034], [4.636, 3.707, 13.372], [5.185, 3.049, 9.931], [4.212, 4.375, 11.908], [7.448, 3.324, 8.798], [9.683, 5.652, 10.976], [1.737, 1.59, 7.869], [9.333, -0.308, 17.36], [8.158, 5.497, 5.662], [0.932, 2.723, 5.549], [3.029, 6.828, 5.869], [9.347, 5.124, 9.505], [8.286, 8.362, 10.946], [9.995, 9.21, 8.553], [9.608, 8.699, 10.038], [9.957, 2.562, 11.7], [6.322, 9.556, 6.067], [4.019, 7.942, 6.485], [8.679, 4.283, 8.34], [5.231, 5.701, 9.845], [8.526, 6.78, 11.369], [1.177, 5.092, 6.349], [6.14, 9.698, 7.684], [0.122, 8.522, 5.504], [-0.016, 0.501, 15.09], [4.744, 5.787, 8.347], [5.435, 4.437, 5.732], [9.903, 0.354, 8.602], [5.432, 4.414, 10.822], [5.652, 0.36, 5.406], [0.051, 3.935, 6.127], [3.158, 3.315, 13.875], [9.838, 3.474, 7.522], [1.862, 0.275, 10.055], [8.956, 8.503, 7.54], [8.013, 9.196, 12.29], [-0.216, 9.712, 16.02], [6.192, 2.306, 8.925], [4.578, 7.365, 7.921], [5.369, 8.294, 5.653], [9.338, 4.465, 5.173], [3.419, 8.294, 12.89], [8.583, 6.984, 5.262], [2.973, 9.179, 6.394], [0.101, 2.245, 10.206], [1.333, 9.26, 6.351], [5.412, 1.902, 7.568], [4.477, 9.936, 9.705], [9.041, 8.372, 5.918], [2.835, 9.379, 14.006], [1.845, 1.586, 6.25], [2.925, 8.763, 11.415], [5.596, 4.886, 7.294], [3.249, 10.231, 10.772], [6.023, 9.856, 9.255], [3.397, 1.702, 5.84], [0.657, 6.1, 11.307], [3.217, 5.222, 8.033], [0.969, 8.95, 7.908], [6.674, 5.241, 5.033], [5.943, 7.467, 23.111], [1.173, 3.669, 18.124], [9.9, 5.728, 23.484], [9.26, 4.564, 17.36], [7.462, 8.996, 17.831], [9.276, 2.246, 19.618], [1.841, 9.224, 23.531], [4.646, 9.216, 23.48], [2.16, 3.969, 21.707], [9.94, 3.98, 21.521], [3.79, 0.409, 17.871], [5.291, 2.684, 16.206], [1.842, 5.718, 23.525], [7.416, 0.47, 21.72], [5.942, 0.467, 23.107], [7.088, 9.22, 23.537], [9.941, 4.206, 19.216], [9.947, 0.471, 21.524], [8.074, 2.621, 15.411], [9.892, 2.231, 23.475], [2.166, 0.469, 21.716], [8.86, 7.393, 17.762], [4.697, 7.461, 21.522], [7.418, 7.474, 21.726], [2.266, 9.555, 18.444], [6.612, 0.014, 14.472], [5.984, 8.914, 19.203], [4.689, 3.966, 21.514], [1.836, 2.223, 23.526], [0.674, 9.053, 19.509], [5.192, 0.543, 19.334], [5.749, 5.732, 18.797], [2.68, 2.205, 17.793], [9.948, 7.485, 21.531], [8.549, 1.921, 12.138], [7.412, 3.975, 21.714], [3.28, 5.718, 21.998], [7.083, 2.22, 23.526], [8.53, 5.724, 22.01], [0.692, 3.972, 23.104], [2.351, 5.516, 17.95], [4.695, 0.463, 21.519], [8.652, 9.245, 19.837], [4.645, 5.712, 23.476], [4.666, 7.372, 19.399], [6.113, 2.334, 19.454], [9.913, 7.4, 19.462], [9.509, 6.237, 16.067], [4.641, 2.219, 23.473], [1.268, 9.279, 16.656], [3.103, 7.663, 18.077], [0.698, 7.474, 23.114], [0.693, 0.473, 23.109], [3.432, 5.685, 19.883], [3.282, 9.22, 22.003], [7.088, 5.717, 23.535], [8.526, 2.224, 22.001], [7.807, 6.025, 15.023], [9.898, 9.232, 23.495], [3.276, 2.22, 21.996], [3.583, 2.203, 19.854], [6.382, 8.255, 16.419], [3.593, 9.295, 19.958], [6.647, 1.379, 15.908], [3.67, 5.886, 16.386], [5.938, 3.968, 23.102], [-0.557, 0.344, 19.339], [8.534, 9.224, 22.015], [2.167, 7.472, 21.719], [4.962, 3.908, 19.521], [0.74, 5.935, 19.252], [8.765, 5.718, 19.946], [1.522, 4.905, 12.994], [5.501, 4.851, 14.147], [5.764, 2.52, 13.278], [10.305, 2.844, 15.931], [2.021, 2.061, 16.001], [9.6, 4.228, 11.884], [5.647, 4.936, 16.376], [9.642, 8.33, 15.394], [3.775, 3.937, 17.912], [5.01, 8.184, 13.12], [3.779, 0.708, 11.936], [6.592, 0.688, 12.293], [2.608, 7.679, 15.585], [1.221, 0.9, 18.596], [2.239, 1.115, 13.854], [7.754, 4.126, 13.503], [6.694, 0.418, 17.725], [1.044, 6.318, 16.57], [10.285, 4.763, 14.669], [6.963, 8.166, 14.201]]}, "notes_on_the_results": {"known_limit": "Where our DFT code holds a lanthanide's 4f shell in the core, it uses pslibrary's PAW files with an added f projector. That projector was set by agreement with VASP, so a repeat in VASP isn't wholly independent. "}, "run_times": ["melt and quench of 2 cells with the learned potential PET-MAD, 64 runs (164 atoms): 2,072 to 5,028 s each on 4 vCPUs (AMD EPYC, Intel Xeon).", "r²SCAN relaxation in our DFT code, 128 runs (164 atoms): 156 to 1,005 s each on 16 vCPUs (AMD EPYC, Intel Xeon).", "HSE06 single point in our DFT code, 4 runs (164 atoms): 430 to 716 s each on 16 vCPUs (AMD EPYC, Intel Xeon)."]}